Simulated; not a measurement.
{"formula": "CdSO4·H2O", "space_group": "P2_1/c", "property": "point defect", "of": {"defect": "F on O's site", "site": ["O", "4e", 0.2771, 0.098, 0.235]}, "method": {"name": "DD-RSH-CAM supercell at one k-point, with the atoms held where r²SCAN left them after a search in PBEsol, and corrected for its size", "program": "VASP 6.6.1, with our DFT code for the band gap and the permittivities, and pydefect 0.10.1 for the correction", "known_error": "Seventeen donors' levels were 0.19 eV from measured ones on average, but the six deeper than 0.1 eV were 0.4 off and the worst 1.7."}, "notes": ["VASP then ran DD-RSH-CAM on four of the defect's structures and on the perfect cell, with the atoms held. Those are the states that were stable in r²SCAN or might become so, and the hybrid hasn't tested any other charge. The valence-band top is the perfect cell's highest level, moved by r²SCAN's step from its k-point to the true top, and the gap of 8.3 eV is DD-RSH-CAM's by our DFT code. DD-RSH-CAM's share of exact exchange falls from 100% at short range to 37% at long range, which is the inverse of the crystal's electronic permittivity, and is half way between at 0.3 Å.", "Only the nearest neighbours are listed, so longer bonds may be left out.", "In our tests on nine oxides of Zn, Cd or main-group metals, DD-RSH-CAM's gap was always wider than the measured one, by 0.7 eV on average. So this gap may be too wide, and levels may lie nearer one edge or both than is given.", "The remaining notes are on the crystal's structure and ground state.", "The gap in r²SCAN is typically 20 to 30% too narrow, by our tests."], "caution": "Some of these results are doubtful; see the notes after them.", "values": {"host_band_gap_eV": 8.32, "stable_charges": [1, -1], "transition_levels": [{"charges": "+1/-1", "above_valence_band_eV": 5.75, "below_conduction_band_eV": 2.57}]}, "structure": {"cell": {"a": 7.646, "b": 7.438, "c": 8.168, "beta": 122.5}, "sites": [["Cd", "4e", 0.2162, 0.2389, 0.4547], ["H", "4e", 0.2071, 0.5199, 0.6908], ["H", "4e", 0.4267, 0.0696, 0.3003], ["S", "4e", 0.2562, 0.6185, 0.2425], ["O", "4e", 0.1135, 0.7356, 0.6148], ["O", "4e", 0.1328, -0.0001, 0.7885], ["O", "4e", 0.2771, 0.098, 0.235], ["O", "4e", 0.3302, 0.5142, 0.1349], ["O", "4e", 0.4351, 0.6979, 0.4161]], "relaxed_in": "r²SCAN", "starting_structure": "a calculated one from the Materials Project"}, "ground_state": {"method": "r²SCAN", "program": "our DFT code", "energy_above_hull_meV_per_atom": 0, "magnetic_order": "none"}, "notes_on_the_results": {"notes": ["Charges from +1 to −1 were calculated, in a supercell of 108 atoms whose images lie 10.6 Å apart. There, at one mean-value k-point, away from Γ, VASP relaxed 14 defect structures with PBEsol, and then, with r²SCAN, the best at each charge that the defect held. A relaxation stops, often at its first step in the second functional, once it is predicted to gain under 4 meV more in the first or 8 meV in the second, and that gain is counted. One that runs out of steps may have up to 50 meV left. The size correction (after Kumagai and Oba) uses a static permittivity of 6.5 to 7.8 by axis. Of three sites it is on the one that is lowest at a charge of +1, by 0.42 and 0.45 eV in PBEsol. Its other charges were started only there, and on another site its levels may differ. Of the five sites that O has, only three were calculated.", "As the Fermi level rises through the gap, the defect's charge goes from +1 to −1. (+1/−1) lies 5.75 eV above the valence-band top and 2.57 eV below the conduction-band bottom. It takes more than one electron at once (negative U), and there the charge 0 lies 1.66 eV higher.", "Counting from the valence-band top, the study from r²SCAN's energies, in HSE06's gap of 5.6 eV, has (+1/−1) at 3.89 eV. That puts (+1/−1) 1.74 eV below HSE06's conduction-band bottom.", "At a charge of +1, it has 2 H at 1.37 Å, where O had 2 H at 0.99 Å. At a charge of −1, it has 2 Cd at 2.09 to 2.14 Å and 2 H at 2.19 to 2.50 Å, where O had 2 H at 0.99 Å, and lies 0.4 Å off the site, and 2 H atoms have moved 1.3 to 1.7 Å off their sites.", "At a charge of +1, DD-RSH-CAM leaves a force of 1.6 eV/Å, net of any in the perfect cell, on an atom, so that state might gain up to some tenths of an eV by relaxing."]}, "run_times": {"this_property": ["Our DFT code, r²SCAN DFPT permittivity and Born charges with their ground state (36 atoms, 3×3×3 k-mesh, further k-points of its own for the field's response): 23 s on 16 vCPUs (AMD EPYC).", "Our DFT code, RPA@r²SCAN dielectric matrix at one q-point with its ground state (36 atoms, 2 k-points, 1,634 empty bands, 150 eV screening cutoff): 29 s on 16 vCPUs (AMD EPYC).", "Our DFT code, DD-RSH-CAM single point (36 atoms, 20 k-points): 2.3 min on 16 vCPUs (Intel Xeon).", "Our DFT code, r²SCAN single point (36 atoms, 3×3×3 k-mesh): 8 s on 4 vCPUs (AMD EPYC).", "Our DFT code, HSE06 single point (36 atoms, 20 k-points): 95 s on 16 vCPUs (AMD EPYC).", "Our DFT code, r²SCAN single point with band energies (36 atoms, 48 k-points, bands at 4 k-points): 8 s on 16 vCPUs (AMD EPYC).", "Our DFT code, r²SCAN DFPT Γ-point phonons, permittivity and Born charges with their ground state (36 atoms, 3×3×3 k-mesh, further k-points of its own for the field's response): 82 s on 16 vCPUs (AMD EPYC).", "pydefect, finite-size charge corrections, 20 runs: 2 to 4 s each on 4 vCPUs, summing to 44 s.", "Its runs, timed or not, include those on the perfect crystal, and the semilocal search for the defect's structures."]}}